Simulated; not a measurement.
{"formula": "Rb2TlRhF6", "space_group": "Fm-3m", "property": "relaxed structure and formation energy", "method": {"name": "r²SCAN", "program": "our DFT code", "known_error": "On oxides and halides in our tests, it missed measured formation enthalpies by 0.07 eV per atom and volumes by 1% on average. Its competing phases and elements may have used any of our builds. Put on one zero, their energies agreed within 0.13 meV per atom in nine of ten, but about one magnetic run in fifty ended in another state."}, "notes": ["A learned potential took the relaxation's first steps, and DFT finished it. No distortion of lower symmetry was looked for, except any that an order of spins or orbitals brings, so the crystal may be unstable against one.", "The values with spin–orbit coupling rest on a further run, with no atom moved. All the others leave it out. In our tests on six compounds, our DFT code and VASP differed by 0.01 eV per atom on average in the coupling's effect on the formation energy.", "The hull is built from a list of measured and predicted phases of these elements, in the same method. Most of those were relaxed by a learned potential and then loosely by DFT, which in a few left the potential's cell as it was.", "In our tests the cohesive energies of 22 transition metals missed by 0.4 eV per atom on average, and a compound carries its elements' errors in proportion.", "Without spin–orbit coupling, which lowers free atoms of Tl, Pb, Bi and Po, the cohesive energy is too high.", "The formation energy is relative to bcc Rb, hcp Tl, fcc Rh and F₂ molecules.", "The relaxed crystal is itself among the listed phases, one from the Materials Project.", "In our tests on compounds of Rh, Ir, Pd, Pt or Au with oxygen or a halogen, the gap in r²SCAN was typically 30 to 50% narrower than HSE06's, which may itself be too wide.", "With spin–orbit coupling a gap in r²SCAN is usually too narrow, so it needn't be nearer the real one than the gap without."], "values": {"formation_energy_eV_per_atom": -2.373, "energy_above_hull_meV_per_atom": 11, "cohesive_energy_eV_per_atom": 3.8, "band_gap_eV": 2.57, "gap_is_direct": false, "least_direct_gap_eV": 2.61, "density_g_per_cm3": 5.23, "volume_Å3_per_atom": 18.81, "magnetic_order": "none", "formation_energy_with_spin_orbit_eV_per_atom": -2.356, "band_gap_with_spin_orbit_eV": 2.35, "least_direct_gap_with_spin_orbit_eV": 2.39, "dimensions_of_bonding": 3, "is_polar": false, "nearest_neighbours_Å": {"Rh–F": 1.99, "Tl–F": 2.56, "Rb–F": 3.23}, "neighbours": {"Rb": "12 F at 3.23 Å [RbF₁₂ cuboctahedron]", "Tl": "6 F at 2.56 Å [TlF₆ octahedron]", "Rh": "6 F at 1.99 Å [RhF₆ octahedron]", "F": "1 Rh at 1.99 Å, 1 Tl at 2.56 Å (Rh–F–Tl 180°) and 4 Rb at 3.23 Å"}, "shortest_distances_of_other_pairs_Å": {"Rb–Tl": 3.94, "Rb–Rh": 3.94}, "lowest_mixture_of_other_formulas": [{"formula": "Rb3RhF6", "space_group": "P2_1/c", "share_of_atoms": 0.667, "formation_energy_eV_per_atom": -2.605, "structure_is_from": "Alexandria"}, {"formula": "Tl3RhF6", "space_group": "C2/m", "share_of_atoms": 0.333, "formation_energy_eV_per_atom": -1.935, "structure_is_by_analogy": true}], "energy_above_that_mixture_meV_per_atom": 9}, "structure": {"cell": {"a": 9.095}, "sites": [["Rb", "8c", 0.25, 0.25, 0.25], ["Tl", "4a", 0, 0, 0], ["Rh", "4b", 0.5, 0.5, 0.5], ["F", "24e", 0.2817, 0, 0]], "relaxed_in": "r²SCAN", "before_relaxation": {"source": "a calculated one from the Materials Project", "space_group": "Fm-3m", "cell": {"a": 9.261}, "sites": [["Rb", "8c", 0.25, 0.25, 0.25], ["Tl", "4a", 0, 0, 0], ["Rh", "4b", 0.5, 0.5, 0.5], ["F", "24e", 0.2815, 0, 0]]}}, "notes_on_the_results": {"notes": ["Through its 6 F, Tl shares corners with 6 Rh. Through its 6 F, Rh shares corners with 6 Tl. That count leaves out Rb.", "The crystal lies 11 meV per atom above another structure of this formula, one from OQMD in space group C2/m. That structure has a formation energy of −2.385 eV per atom and 18.5 Å³ per atom, and is listed with 10 atoms in its primitive cell. On its own mesh of k-points, that structure's gap is 2.4 eV in r²SCAN.", "No moments survive from a start with parallel spins.", "The band gap is indirect, from X to a point near k = (0.49, 0.49, 0.1). The least direct gap lies at a point near k = (0.5, 0.5, 0.04). Here k is in the reciprocal axes of the conventional cell."]}, "run_times": {"relaxation_and_ground_state": ["The learned potential PET-MAD, first guess at the structure, which DFT may not use (10 atoms): 12 s on 4 vCPUs (Intel Xeon).", "Our DFT code, r²SCAN single point, 3 runs (10 atoms): from 5 s (3×3×3 k-mesh) to 8 s (4×4×4 k-mesh, spin-polarised) on 4 vCPUs (AMD EPYC), summing to 19 s.", "Our DFT code, r²SCAN relaxation (10 atoms, 4×4×4 k-mesh, 5 steps): 9 s on 4 vCPUs (AMD EPYC).", "Our DFT code, r²SCAN single point with band energies, 3 runs (10 atoms, 4×4×4 k-mesh): from 7 s (bands at 11 k-points) to 10 s (bands at 38 k-points) on 4 vCPUs (AMD EPYC), summing to 26 s.", "Our DFT code, r²SCAN+SOC single point with band energies (10 atoms, 3×3×3 k-mesh, bands at 9 k-points): 9 s on 4 vCPUs (AMD EPYC).", "Our DFT code, r²SCAN+SOC single point with band energies (10 atoms, 3×3×3 k-mesh, with a search for the band edges over many further k-points): 6 s on 16 vCPUs (AMD EPYC).", "Together these used 6.6 vCPU-minutes."]}}